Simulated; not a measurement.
{"formula": "SrFe2(SO3)4", "space_group": "P2/m", "property": "electric field gradients and quadrupole couplings", "method": {"name": "r²SCAN+U (U = 2.5 eV on Fe)", "program": "dft", "known_error": "In our tests on 74 crystals, none a known magnet or with a U, 83 quadrupole couplings lay typically 10% from the measured ones, but small ones can be far off, and in four salts with nearly degenerate d orbitals Fe's Mössbauer splittings were mostly 1.6 to 3 times too large."}, "notes": ["The gradients are for atoms at rest. Vzz is the tensor's principal value of largest size. A coupling is the size of eQVzz/h, for the isotope's tabulated quadrupole moment Q (Stone, IAEA, INDC(NDS)-0833, 2021). A site's number counts its element's sites in the structure's order.", "The gradients are those of the magnetic state, whose order, uneven filling of the orbitals or slight distortion can give a site a gradient or an asymmetry that the structure's symmetry forbids. Where it makes a site's atoms differ, the largest is given. An NQR line leaves out the hyperfine field of that order, which would split it.", "The remaining notes are on the crystal's structure and ground state.", "In our tests on oxides, the gap in r²SCAN with a U missed measured ones by 0.5 eV on average, and was about as often too wide as too narrow.", "r²SCAN+U can choose the wrong magnetic order, or give one to a crystal that really has none."], "values": {"sites": {"Sr": {"Vzz_1e21_V_per_m2": 3.05, "asymmetry": 0.41, "isotope": "87Sr", "quadrupole_coupling_size_MHz": 22.5, "highest_NQR_line_MHz": 3.7}, "Fe1": {"Vzz_1e21_V_per_m2": -1.89, "asymmetry": 0.29}, "Fe2": {"Vzz_1e21_V_per_m2": -0.86, "asymmetry": 0.68}, "S1": {"Vzz_1e21_V_per_m2": -21.9, "asymmetry": 0.01, "isotope": "33S", "quadrupole_coupling_size_MHz": 36.7, "highest_NQR_line_MHz": 18.4}, "S2": {"Vzz_1e21_V_per_m2": -22.1, "asymmetry": 0.01, "isotope": "33S", "quadrupole_coupling_size_MHz": 37.0, "highest_NQR_line_MHz": 18.5}, "O1": {"Vzz_1e21_V_per_m2": 13.5, "asymmetry": 0.08, "Vzz_axis": "towards a neighbouring S", "isotope": "17O", "quadrupole_coupling_size_MHz": 8.37, "highest_NQR_line_MHz": 2.51}, "O2": {"Vzz_1e21_V_per_m2": 13.9, "asymmetry": 0.0, "Vzz_axis": "towards a neighbouring S", "isotope": "17O", "quadrupole_coupling_size_MHz": 8.63, "highest_NQR_line_MHz": 2.59}, "O3": {"Vzz_1e21_V_per_m2": 12.8, "asymmetry": 0.38, "Vzz_axis": "towards a neighbouring S", "isotope": "17O", "quadrupole_coupling_size_MHz": 7.91, "highest_NQR_line_MHz": 2.31}, "O4": {"Vzz_1e21_V_per_m2": 12.8, "asymmetry": 0.39, "Vzz_axis": "towards a neighbouring S", "isotope": "17O", "quadrupole_coupling_size_MHz": 7.92, "highest_NQR_line_MHz": 2.31}}}, "structure": {"cell": {"a": 7.029, "b": 5.217, "c": 7.137, "beta": 91.8}, "sites": [["Sr", "1a", 0, 0, 0], ["Fe", "1c", 0, 0, 0.5], ["Fe", "1e", 0.5, 0.5, 0], ["S", "2m", 0.3942, 0, 0.7779], ["S", "2n", 0.2012, 0.5, 0.3702], ["O", "2m", 0.2664, 0, 0.6024], ["O", "2n", 0.3671, 0.5, 0.2411], ["O", "4o", 0.077, 0.2665, 0.3049], ["O", "4o", 0.3193, 0.2274, 0.8967]], "relaxed_in": "r²SCAN+U (U = 2.5 eV on Fe)", "starting_structure": "a calculated one from the Open Quantum Materials Database"}, "ground_state": {"method": "r²SCAN+U", "program": "dft", "energy_above_hull_meV_per_atom": 158, "magnetic_order": "antiferromagnetic"}, "notes_on_the_results": {"notes": ["By Löwdin's projections, O1's p orbital along the axis of Vzz holds 1.45 electrons, and the two across it 1.79 each on average; O2's p orbital along the axis of Vzz holds 1.45 electrons, and the two across it 1.80 each on average; O4's p orbital along the axis of Vzz holds 1.44 electrons, and the two across it 1.79 each on average. These counts move charge from anions to cations, so they compare only between sites with like neighbours, and to about 0.03 electron. In our tests such counts followed large changes of a gradient, but not always those of about 10%."]}, "run_times": {"this_property": ["r²SCAN+U single point with electric field gradients (38 atoms, 84 k-points, spin-polarised): 59 s on 16 vCPUs (AMD EPYC).", "r²SCAN+U single point (38 atoms, 84 k-points, spin-polarised): 1.7 min on 16 vCPUs (AMD EPYC).", "Together these used 42 vCPU-minutes."]}}